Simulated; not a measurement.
{"formula": "CuHg2AlSe4", "space_group": "I-4", "property": "relaxed structure and formation energy", "method": {"name": "r²SCAN+rVV10", "program": "dft", "known_error": "On compounds with a large volume per atom in our tests, it missed measured formation enthalpies by 0.06 eV per atom and volumes by 1.7% on average. Its competing phases and elements may have used any of our builds. Put on one zero, their energies agreed within 0.13 meV per atom in nine of ten, but about one magnetic run in fifty ended in another state."}, "notes": ["A learned potential took the relaxation's first steps, and DFT finished it. No distortion of lower symmetry was looked for, except any that an order of spins or orbitals brings, so the crystal may be unstable against one.", "The values with spin–orbit coupling rest on a further run, with no atom moved. All the others leave it out.", "The hull is built from a list of measured and predicted phases of these elements, in the same method. Most of those were relaxed by a learned potential and then loosely by DFT, which in a few left the potential's cell as it was.", "In our tests the cohesive energies of 22 transition metals missed by 0.4 eV per atom on average, and a compound carries its elements' errors in proportion.", "A label such as Hg1 counts that element's sites, in the structure's order.", "Our list of phases has no other structure of this formula, so none was compared.", "r²SCAN+rVV10 puts Cu's and Ag's filled d levels too high, so such a compound's gap is typically 0.6 to 1.1 eV too narrow, and can close."], "caution": "Some of these results are doubtful; see the notes after them.", "values": {"formation_energy_eV_per_atom": -0.488, "energy_above_hull_meV_per_atom": 7, "cohesive_energy_eV_per_atom": 3.01, "band_gap_eV": 0.15, "gap_is_direct": true, "least_direct_gap_eV": 0.15, "density_g_per_cm3": 6.75, "volume_Å3_per_atom": 24.84, "magnetic_order": "none", "formation_energy_with_spin_orbit_eV_per_atom": -0.493, "band_gap_with_spin_orbit_eV": 0.1, "least_direct_gap_with_spin_orbit_eV": 0.1, "dimensions_of_bonding": 3, "is_polar": false, "nearest_neighbours_Å": {"Cu–Se": 2.39, "Al–Se": 2.4, "Hg–Se": 2.66}, "neighbours": {"Cu": "4 Se at 2.39 Å [CuSe₄ tetrahedron]", "Hg1": "4 Se at 2.66 Å [HgSe₄ tetrahedron, angles 107 to 115°]", "Hg2": "4 Se at 2.68 Å [HgSe₄ tetrahedron, angles 107 to 115°]", "Al": "4 Se at 2.40 Å [AlSe₄ tetrahedron]", "Se": "1 Cu at 2.39 Å, 1 Al at 2.40 Å and 2 Hg at 2.66 and 2.68 Å"}, "lowest_mixture_of_other_formulas": [{"formula": "HgSe", "space_group": "P3_221", "share_of_atoms": 0.5, "formation_energy_eV_per_atom": -0.254, "structure_is_from": "the Materials Project"}, {"formula": "CuAlSe2", "space_group": "I-42d", "share_of_atoms": 0.5, "formation_energy_eV_per_atom": -0.737, "structure_is_from": "the Materials Project"}], "energy_above_that_mixture_meV_per_atom": 7}, "structure": {"cell": {"a": 5.887, "c": 11.466}, "sites": [["Cu", "2a", 0, 0, 0], ["Hg", "2b", 0, 0, 0.5], ["Hg", "2c", 0, 0.5, 0.25], ["Al", "2d", 0, 0.5, 0.75], ["Se", "8g", 0.21, 0.2506, 0.8758]], "relaxed_in": "r²SCAN+rVV10", "before_relaxation": {"source": "a calculated one from the Alexandria database", "space_group": "I-4", "cell": {"a": 5.987, "c": 11.701}, "sites": [["Cu", "2a", 0, 0, 0], ["Hg", "2b", 0, 0, 0.5], ["Hg", "2c", 0, 0.5, 0.25], ["Al", "2d", 0, 0.5, 0.75], ["Se", "8g", 0.2087, 0.2508, 0.8757]]}}, "notes_on_the_results": {"notes": ["With a gap as narrow as this crystal's, r²SCAN+rVV10 can put the wrong valley lowest, as it does in Ge.", "Through its 4 Se, Cu shares corners with 8 Hg and 4 Al. Through its 4 Se, each Hg shares corners with 4 Cu, 4 Hg (Hg–Se–Hg 101°) and 4 Al. Through its 4 Se, Al shares corners with 4 Cu and 8 Hg.", "The formation energy is relative to fcc Cu, solid Hg, fcc Al and trigonal Se.", "The HgSe in the mixture lies 24 meV per atom below its usual form, which is in space group F-43m (COD 9000047).", "The relaxed crystal is itself among the listed phases, one from Alexandria.", "No moments survive from a start with parallel spins.", "The band gap is direct, at Γ.", "Spin–orbit coupling changes the gap by at most a third, and on average narrows the direct gaps by under a third of the least one, so the bands are taken not to be inverted by it."]}, "run_times": {"relaxation_and_ground_state": ["The learned potential PET-MAD, first guess at the structure, which DFT may not use (8 atoms): 9 s on 4 vCPUs (AMD EPYC).", "r²SCAN+rVV10 single point, 6 runs (8 atoms): from 7 s (75 k-points, light settings) to 22 s (4×4×4 k-mesh, spin-polarised) on 4 vCPUs, summing to 84 s.", "r²SCAN+rVV10 relaxation (8 atoms, 200 k-points, 5 steps): 42 s on 4 vCPUs (Intel Xeon Platinum 8259CL).", "r²SCAN+rVV10 single point with band energies, 3 runs (8 atoms, 128 k-points): from 8 s (bands at 3 k-points) to 19 s (bands at 97 k-points) on 4 vCPUs, summing to 36 s.", "r²SCAN+rVV10+SOC single point with band energies, 2 runs (8 atoms, 75 k-points): 21 s (bands at 8 k-points) and 44 s (with a search for the band edges over many further k-points) on 4 vCPUs.", "Together these used 16 vCPU-minutes."]}}